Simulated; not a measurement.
{"formula": "Fr2NpO4", "space_group": "I4/mmm", "property": "magnetic ground state among collinear orders", "method": {"name": "r²SCAN+U (U = 1 eV on Np)", "program": "dft", "known_error": "Our tests don't give its error for the magnetic order of a compound of Np or Pu, and it can choose the wrong order, or give one to a crystal that really has none."}, "notes": ["The moments are spins alone, and a site's is that within a sphere whose radius is about 0.4 of its atom's shortest bond.", "A label such as O2 counts that element's sites, in the structure's order.", "The values with spin–orbit coupling rest on a further run, with no atom moved and the spins started along c. All the others leave it out. A small change in an actinide's spin doesn't show that the coupling matters little.", "Nearly all the compounds of Fr from which the hull is built are copies of like elements' compounds, so a missing competing phase is likelier than usual.", "The moments on neptunium are the spins alone, without the orbital moment, which opposes the spin and is usually as large or larger. The real moments on neptunium, and their order, may be quite different, or they may vanish.", "With spin–orbit coupling a gap in r²SCAN+U is usually too narrow, so it needn't be nearer the real one than the gap without."], "caution": "Some of these results are doubtful; see the notes after them.", "values": {"magnetic_order": "antiferromagnetic", "kind_of_order_is_decided_in_this_method": true, "net_moment_μB_per_formula_unit": 0.0, "site_moments_μB": {"Np": [0.95, -0.95], "O2": [0.05, -0.05]}, "with_spin_orbit": {"sizes_of_spin_moments_μB": {"Np": 0.9}}, "without_it_on_the_same_k_points": {"sizes_of_spin_moments_μB": {"Np": 0.95}}, "list_of_orders": [{"order": "the ground state's order (spins opposed in all of the Np–Np pairs at 4.40 Å and half at 8.36 Å)", "energy_meV_per_magnetic_atom": -12.9}, {"order": "spins opposed in half of the Np–Np pairs at 4.40 Å and half at 8.36 Å", "energy_meV_per_magnetic_atom": -6.3}, {"order": "parallel spins", "energy_meV_per_magnetic_atom": 0}, {"order": "spins opposed in none of the Np–Np pairs at 4.40 Å and all at 8.36 Å", "energy_meV_per_magnetic_atom": 0.0}]}, "structure": {"cell": {"a": 4.4, "c": 15.528}, "sites": [["Fr", "4e", 0, 0, 0.3458], ["Np", "2a", 0, 0, 0], ["O", "4c", 0, 0.5, 0], ["O", "4e", 0, 0, 0.1218]], "relaxed_in": "r²SCAN+U (U = 1 eV on Np)", "starting_structure": "a guess, made by putting other elements into another crystal's structure, with its cell estimated from like compounds, by learned potentials and a fit to DFT's volumes"}, "ground_state": {"method": "r²SCAN+U", "program": "dft", "energy_above_hull_meV_per_atom": 0}, "notes_on_the_results": {"notes": ["By their coarse meshes of k-points, the list's energies can be several meV off.", "Spins are opposed in all of the Np–Np pairs at 4.40 Å and in none at 6.22 Å. The spins form alternating (110) layers, 3.1 Å apart. The pairs that O bridges at over 140° are Np–O–Np at 4.40 Å (180°), all opposed.", "This is the lowest state found from five collinear starts. The list's distances and energies, per Np, are from rougher runs with fewer k-points, on the structure relaxed from parallel spins. With the full k-points, and relaxed only where that promised a gain, this state lies 12.9 meV per Np below parallel spins. Relaxing this order promised next to no gain, so its structure is the one to which the parallel start relaxed. The list leaves out the state without moments, which lies at +900.", "The electrons with a U may settle in several states, and this is the lowest that a search found in this cell."]}}